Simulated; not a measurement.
{"formula": "Ti2Nb", "space_group": "I4/mmm", "property": "magnetic ground state among collinear orders", "method": {"name": "r²SCAN", "program": "dft", "known_error": "On metals with no moment on V to Ni or in an f shell in our tests, it told rightly whether a magnet has a net moment or is an antiferromagnet in 4 of 7, gave moments to 7 of 18 that have no magnetic order, and made weak magnets' moments several times too large. Its competing phases and elements may have used any of our builds. Put on one zero, their energies agreed within 0.13 meV per atom in nine of ten, but about one magnetic run in fifty ended in another state."}, "notes": ["The moments are spins alone, and a site's is that within a sphere whose radius is about 0.4 of its atom's shortest bond.", "r²SCAN can give a metal moments that are too large, or that the real one lacks, and can choose the wrong order."], "caution": "Some of these results are doubtful; see the notes after them.", "values": {"magnetic_order": "antiferromagnetic", "kind_of_order_is_decided_in_this_method": true, "net_moment_μB_per_formula_unit": 0.0, "site_moments_μB": {"Ti": [0.88, -0.88], "Nb": [0.19, -0.19]}, "list_of_orders": [{"order": "the ground state's order (spins opposed in half of the Ti–Ti pairs at 2.91 Å, all at 3.05 Å and none at 6.41 Å)", "energy_meV_per_magnetic_atom": -45}, {"order": "spins opposed in half of the Ti–Ti pairs at 2.91 Å, all at 3.05 Å and all at 6.41 Å", "energy_meV_per_magnetic_atom": -35}, {"order": "parallel spins (0.5 μB on Ti)", "energy_meV_per_magnetic_atom": 0}, {"order": "spins opposed in none of the Ti–Ti pairs at 2.91 Å, all at 3.05 Å and all at 6.41 Å (0.4 μB on Ti)", "energy_meV_per_magnetic_atom": 2.1}]}, "structure": {"cell": {"a": 3.354, "c": 9.462}, "sites": [["Ti", "4e", 0, 0, 0.339], ["Nb", "2a", 0, 0, 0]], "relaxed_in": "r²SCAN", "starting_structure": "a calculated one from the Open Quantum Materials Database"}, "ground_state": {"method": "r²SCAN", "program": "dft", "energy_above_hull_meV_per_atom": 65}, "notes_on_the_results": {"notes": ["By their coarse meshes of k-points, the list's energies can be several meV off.", "Spins are opposed in half of the Ti–Ti pairs at 2.91 Å and in all at 3.05 Å.", "This is the lowest state found from 23 collinear starts. The list's distances and energies, per Ti, are from rougher runs with fewer k-points, on one structure close to the final one. With the two compared states relaxed and with the full k-points, this state lies 37 meV per Ti below the state without moments."]}}